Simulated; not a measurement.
{"property": "adsorption energy", "adsorbate": "H2O2", "adsorbate_name": "hydrogen peroxide", "adsorbate_formula": "H2O2", "surface": "bare MgO(100)", "series": ["Adsorption of oxidants on bare MgO(100), changing the oxidant", "Adsorption of H2O2 on bare oxides, changing the oxide"], "definition": "The energy of the slab with one adsorbate, less those of the relaxed clean slab and the free adsorbate, so that a negative one means binding. It has no zero-point, thermal or spin–orbit term.", "method": "Plane-wave PAW DFT, with a dipole correction and Gaussian smearing of 0.01 eV, extrapolated to none. r²SCAN+rVV10 relaxed the slabs at a cutoff of 570 eV with the Γ point. rev-vdW-DF2, RPBE-D3, HSE06-D3 and ωB97M-V are self-consistent single points on those structures, at 510 eV (570 for ωB97M-V). D3 is the dftd3 library's, with zero damping for RPBE and Becke–Johnson damping for HSE06. The free adsorbate is in a box, at Γ. The DFT code's cutoffs are the middle of a smooth edge, and its single points have its search for lower electronic states. The slab's runs have no spin, and that with the adsorbate was tested for a magnetic state.", "slab": "The slab was cut from the bulk crystal, with 3 planes, of which the lowest is held. Its back is bare and relaxed. Its cell has 48 Mg and 48 O, and one adsorbate on one side, which is 0.71 per nm².", "search": "The learned potential PET-MAD with D3 proposed poses from 80 starts and 48 further moves. DFT took a few steps in 10 trials, and went on to relax 4. The search was for the whole molecule, and didn't look for its reactions, whose products may lie much lower. Starts were put in contact, so a barrier may lie between the gas and a structure here.", "known_errors": "Against 25 measured energies of small molecules on bare MgO, TiO₂ and ZnO, r²SCAN+rVV10 passed our check. It missed them by 0.12 eV on average (20% of their mean), always binding too strongly, and changes between like cases by 0.08 eV (23%). The other methods' errors in the energies were 9% in rev-vdW-DF2, 17% in RPBE-D3, 24% in HSE06-D3 and 19% in ωB97M-V. In 76 adsorptions of molecules on silicon and, less often, its oxide and nitride, mostly weak ones, the mean differences from our values corrected to CCSD(T) were 8% (0.05 eV) for r²SCAN+rVV10, 10% for rev-vdW-DF2, 12% for ωB97M-V, 15% for RPBE-D3 and 17% for HSE06-D3. In 70 random cases, two searches that were at least as thorough as this one differed by over 0.05 eV in five (by up to 1.2 eV, or about 50%), and in a sixth only one of them found a minimum with the molecule whole. So a lower structure is missed in a few per cent or more. In 25 cases, 1.3 to 2 times the area moved the energy by 0.02 eV on average (1%), and 0.19 at most. In 27 cases on nine crystalline faces, a slab half as thick again moved it by 0.01 eV on average (1%) and 0.08 at most, but on rutile TiO₂(110) the thickness moved it by up to 0.3 eV (12%).", "adsorption_energy_eV": {"r²SCAN+rVV10": -1.07, "rev-vdW-DF2": -0.89, "RPBE-D3": -0.89, "HSE06-D3": -1.02, "ωB97M-V": -0.89}, "agreement": "The 5 functionals agree on the sign. They span 0.18 eV, or 17% of r²SCAN+rVV10's value.", "log10_of_the_desorption_rate_per_s": {"about": "Only an estimate, which takes the binding energy for the barrier. Its prefactor of 1e15 per second is assumed, and could be off by two or three powers of ten. Each 0.1 eV of error in the energy is about another, and r²SCAN+rVV10 mostly binds too strongly, so the true rate is probably higher, and may lie outside the range. A reaction may come first.", "150 °C": {"r²SCAN+rVV10": 2, "range_over_the_functionals": [2, 4]}, "300 °C": {"r²SCAN+rVV10": 6, "range_over_the_functionals": [6, 7]}}, "in_r²SCAN+rVV10": {"geometry": {"about": "A bond here is a distance within 0.4 Å of the sum of two covalent radii, or 0.3 Å with H.", "binding": "2 of its O are each bonded to 1 Mg of the surface. It donates 2 hydrogen bonds.", "bonds_to_the_surface": {"adsorbate O (which had bonds to 1 H and 1 O) to surface Mg (which had bonds to 5 O)": {"ang": [2.35, 2.35], "bond_index_ICOBI": [0.09, 0.09]}}, "hydrogen_bonds_ang": [{"adsorbate O–H···O": 1.57}, {"adsorbate O–H···O": 1.57}], "height_of_its_lowest_O_over_the_outermost_Mg_and_O_ang": 2.17, "its_most_changed_bonds_free_and_adsorbed_ang": {"O–H": [[0.966, 1.02], [0.965, 1.019]], "O–O": [[1.451, 1.467]]}, "largest_move_in_the_slab_but_for_H_ang": {"Mg": 0.09}, "shortest_distance_to_its_periodic_images_ang": 9.68}, "parts_of_the_energy_eV": {"straining_the_slab": 0.15, "straining_the_adsorbate": 0.16, "joining_the_two_in_those_shapes": -1.38}, "rVV10's_term_within_the_whole_eV": -0.15, "bader_charges_e": {"net_on_the_adsorbate's_atoms": -0.18, "at_its_closest_bonds_before_and_after": {"adsorbate O (which had bonds to 1 H and 1 O)": [-0.57, -0.69], "surface Mg (which had bonds to 5 O)": [1.74, 1.75]}}, "dipole_of_the_free_adsorbate_debye": 1.75, "shift_of_the_vacuum_level_on_adsorption_eV": 0.54, "vibrations": {"about": "Harmonic and unscaled. The slab is fixed but for atoms bonded to the adsorbate (unless 6.5 or more times as heavy as their partner), so some modes are partly the slab's. The zero-point change is with all of it fixed. The adsorbed list has only modes with over 12% of their kinetic energy on the adsorbate. Modes against the surface are rough, and those under 100 cm⁻¹ aren't listed.", "free_per_cm": [3758, 3757, 1439, 1333, 942, 377], "adsorbed_per_cm": [2810, 2703, 1595, 1559, 1036, 926, 912, 380, 380, 344, 282, 271, 261, 187, 147], "change_of_zero_point_energy_on_adsorption_eV": 0.06}, "structure": {"about": "In Å, from the slab's nearest atom, with z along the outward normal.", "cell_ang": [[11.866, 0.0, 0.0], [0.0, 11.866, 0.0], [0.0, 0.0, 21.0]], "adsorbate": ["O -0.64 -1.15 2.14", "O 0.60 -1.94 2.14", "H -0.34 -0.44 1.47", "H 0.30 -2.64 1.47"], "nearest_atoms_of_the_slab": ["O 0.00 0.00 0.00", "O -0.04 -3.08 0.00", "Mg -1.56 -1.57 0.02", "Mg 1.52 -1.51 0.02", "Mg -1.52 1.45 -0.07", "Mg 1.48 -4.54 -0.07", "Mg 1.49 1.46 -0.05", "Mg -1.52 -4.54 -0.05", "O -2.98 -0.05 -0.01", "O 2.95 -3.03 -0.01", "Mg -0.02 -0.06 -2.12", "Mg -0.02 -3.02 -2.12", "O -3.00 -3.04 -0.01", "O 2.96 -0.04 -0.01", "O -0.02 2.92 -0.02", "O -0.02 -6.00 -0.02"]}}, "orbital_levels_from_the_vacuum_eV": {"about": "A thin slab's edges differ from a thick crystal's, and may be those of either face. An empty level within 1.2 eV of the vacuum is left out.", "r²SCAN+rVV10": {"clean_slab_over_the_whole_zone": {"highest_filled": -5.45, "lowest_empty": -1.36}, "free_adsorbate": {"highest_filled": -6.84}, "with_the_adsorbate_on_the_mesh": {"highest_filled": -5.99, "lowest_empty": -1.82, "shares_of_those_on_the_adsorbate": [0.01, 0.02]}}, "HSE06": {"clean_slab_over_the_whole_zone": {"highest_filled": -6.1, "lowest_empty": -1.22}, "free_adsorbate": {"highest_filled": -7.98}, "with_the_adsorbate_on_the_mesh": {"highest_filled": -6.67, "lowest_empty": -1.69, "shares_of_those_on_the_adsorbate": [0.0, 0.02]}}}, "runs_below": "They are those on the slab with its adsorbate, and any that ran out of memory. The references' had like inputs, and are left out with their warnings. The first steps were stopped after six on purpose, which the DFT code can call a failure.", "run_times": ["search for poses with the learned potential PET-MAD-S 1.6.0 and D3 (100 atoms): 876 s on 16 vCPUs (Intel Xeon).", "r²SCAN+rVV10 first steps from several poses in the DFT code, 3 runs (100 atoms): 95 to 250 s each on 8 vCPUs (AMD EPYC).", "r²SCAN+rVV10 relaxation, 3 runs (100 atoms): 84 to 204 s each on 8 vCPUs (AMD EPYC, Intel Xeon).", "r²SCAN+rVV10 forces at displaced structures, for vibrations, in the DFT code (100 atoms): 656 s on 8 vCPUs (AMD EPYC).", "r²SCAN+rVV10 single point (100 atoms): 147 s on 8 vCPUs (AMD EPYC).", "rev-vdW-DF2 and RPBE single points (100 atoms): 28 s on 8 vCPUs (AMD EPYC).", "HSE06 single point (100 atoms): 478 s on 8 vCPUs (Intel Xeon).", "ωB97M-V single point (100 atoms): 609 s on 8 vCPUs (AMD EPYC)."]}